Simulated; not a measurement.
{"formula": "FeGaO3", "space_group": "Pna2_1", "property": "surface energy and band edges", "of": {"face": "(0 0 1)", "terminations": ["Ga, with O at 0.57 Å beneath it as cut", "Fe, with O at 0.84 Å beneath it as cut"]}, "method": {"name": "r²SCAN+U (U = 2.5 eV on Fe) on a slab", "program": "dft"}, "notes": ["The cut breaks 13.5 Fe–O (2.08 to 2.35 Å) and 4.5 Ga–O (1.86 Å) bonds per nm², for the two new faces together.", "The slab's two sides differ, so its energy and stress are their means, and any pair of numbers is in the order of the terminations.", "With a U, the d or f electrons at a face may have several states, and no other was sought.", "The slab is bare and stoichiometric. A learned potential (PET-OMat) chose its cut.", "The remaining notes are on the crystal's structure and ground state.", "In our tests on oxides, the gap in r²SCAN with a U missed measured ones by 0.5 eV on average, and was about as often too wide as too narrow.", "r²SCAN+U can choose the wrong magnetic order, or give one to a crystal that really has none."], "caution": "Some of these results are doubtful; see the notes after them.", "structure": {"cell": {"a": 5.088, "b": 8.731, "c": 9.418}, "sites": [["Fe", "4a", 0.1717, 0.0318, 0], ["Fe", "4a", 0.1859, 0.3476, 0.2134], ["Ga", "4a", 0.1733, 0.3472, 0.7957], ["Ga", "4a", 0.1835, 0.6612, 0.9887], ["O", "4a", 0.0124, 0.1693, 0.8563], ["O", "4a", 0.0143, 0.4885, 0.3647], ["O", "4a", 0.0184, 0.8219, 0.872], ["O", "4a", 0.1544, 0.3376, 0.5986], ["O", "4a", 0.159, 0.6685, 0.6239], ["O", "4a", 0.1591, 0.0004, 0.5948]], "relaxed_in": "r²SCAN+U (U = 2.5 eV on Fe)", "starting_structure": "a calculated one from the Materials Project", "slab": {"atoms": 120, "thickness_A": 28.3, "surface_cell": {"a": 5.09, "b": 8.73, "gamma": 90.0}}}, "values": {"mean_surface_energy_J_per_m2": null, "ionisation_energy_eV": null, "electron_affinity_eV": null}, "ground_state": {"method": "r²SCAN+U", "program": "dft", "energy_above_hull_meV_per_atom": 10, "magnetic_order": "ferrimagnetic"}, "notes_on_the_results": {"notes": ["Those differ slightly, which adds to the error of any difference between the runs, and can by itself fail a check.", "As cut, the slab has an electric field inside, from a polar cut or from charge that passes between its sides, and it wasn't relaxed. Another termination of this face needn't have one. Such a field tilts a slab's levels, and makes its energy depend on its thickness. So its figures are unreliable, and none is given as a value.", "The remaining notes are on the crystal's structure and ground state.", "Its opposed Fe moments are equal, as in an antiferromagnet, and it counts as ferrimagnetic only because no symmetry relates their sites."], "on_the_method": {"known_error": "None applies, since it gives no value."}}, "run_times": {"this_property": ["The learned potential PET-OMat, first guess at the structure, which DFT may not use (40 atoms): 10 s on 4 vCPUs (Intel Xeon).", "The learned potential PET-OMat, screening and relaxations of candidate slabs, 8 runs: from 8 s (at most 96 atoms) to 9.1 min (at most 200 atoms, 9 faces) on 16 vCPUs (AMD EPYC), summing to 22 min.", "r²SCAN+U single point, 2 runs (120 atoms, spin-polarised, cell with vacuum): 15 min (8 k-points) and 98 min (55 k-points) on 32 vCPUs.", "r²SCAN+U single point, 26 runs (spin-polarised): from 18 s (40 atoms, 36 k-points) to 24 min (240 atoms, 9 k-points, cell with vacuum) on 16 vCPUs, summing to 2.2 h.", "r²SCAN+U single point, 2 runs (240 atoms, 24 k-points, spin-polarised, cell with vacuum): 43 min to 1.7 h each on 32 vCPUs (Intel Xeon).", "r²SCAN+U relaxation in a fixed cell, 8 runs (spin-polarised, cell with vacuum): from 72 s (80 atoms, 8 k-points, 6 steps) to 11 min (160 atoms, 9 k-points, 7 steps) on 16 vCPUs (AMD EPYC), summing to 42 min.", "r²SCAN+U single point with band energies, 3 runs (spin-polarised, cell with vacuum): from 5.6 min (120 atoms, 12 k-points, bands at 18 k-points) to 11 min (160 atoms, 12 k-points, bands at 14 k-points) on 16 vCPUs (AMD EPYC), summing to 25 min.", "r²SCAN+U single point with band energies (40 atoms, 16 k-points, bands at 1 k-point, spin-polarised): 31 s on 4 vCPUs (AMD EPYC).", "r²SCAN+U single point with band energies (240 atoms, 9 k-points, bands at 14 k-points, spin-polarised, cell with vacuum): 22 min on 32 vCPUs (Intel Xeon).", "HSE06 single point with band energies (40 atoms, 16 k-points, bands at 1 k-point, spin-polarised): 3.1 min on 16 vCPUs (AMD EPYC).", "HSE06 single point, 3 runs (spin-polarised, cell with vacuum): from 5.3 min (80 atoms, 6 k-points) to 12 min (120 atoms, 4 k-points) on 16 vCPUs (AMD EPYC), summing to 29 min.", "HSE06 single point, out of memory (160 atoms, 4 k-points, spin-polarised, cell with vacuum): 97 s on 16 vCPUs (AMD EPYC).", "Together these used 218 vCPU-hours.", "These runs were for 7 cuts of its faces together."]}}